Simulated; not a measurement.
{"formula": "Ba3SrRh2O9", "space_group": "P-3m1", "property": "orbital make-up of the electronic states", "method": {"name": "r²SCAN, with Löwdin's projections of the states", "program": "our DFT code", "known_error": "In our tests on 61 crystals, our DFT code and VASP agreed within 0.05 eV on a centre and 1 point on a share nine times in ten, but another choice of orbitals often changes a share by 10 to 60% of itself, and typically moves a centre by 0.1 eV, or by 0.3 for an early metal's d and 0.7 for a metal's p."}, "notes": ["Our DFT code projects the states on free atoms' orbitals, made orthogonal by Löwdin's method, and our own script averages over energy, so counts and shares are approximate.", "A shell's centre is the mean energy of the middle 80% of its filled states, over all its element's atoms, and its marks are the means around their 10% and 90% points. Its count includes its share of the bonds, so a formally empty shell has one too.", "What a shell has below the lowest energy that is counted, as in the 2s bands of N, O and F, is left out, so its count can be short.", "Energies are from the Fermi level, and states are counted down to −12 eV, or −17 for Ba 5p. A shell may have gaps between its marks, so its centre is a mean and needn't be a level. Weight in a distant band can pull a mark far out, and the centre too.", "Densities of states are of both spins, and are converged to about 5%, except beside narrow peaks and in dips. Those at the Fermi level are averaged over about 0.1 eV, so beside a steep edge they take in its tail.", "The rest of the states lies in shells that aren't named, such as most elements' outer s, or in no orbital, as between the atoms. Most metals' empty p shells aren't projected on, so their neighbours' counts and shares take in part of that weight.", "The empty d shells of Ba and Sr are projected on for the shares, and not for the counts.", "The d shells of Ba and Sr are wide enough to take in part of the neighbours' states, so their weight at the Fermi level can be too high.", "These states are calculated without spin–orbit coupling, which would split Ba 5p.", "The remaining notes are on the crystal's structure and ground state.", "Without a U, r²SCAN can turn an insulating oxide or halide with moments into a metal.", "r²SCAN can give a metal moments that are too large, or that the real one lacks, and can choose the wrong order."], "caution": "The crystal's structure or ground state is in some doubt; see the notes after the results.", "values": {"filled_shells": {"Ba 5p": {"electrons_per_atom": 5.9, "centre_eV": -11.59, "lower_mark_eV": -11.9, "upper_mark_eV": -10.8}, "Rh 4d": {"electrons_per_atom": 6.7, "centre_eV": -4.45, "lower_mark_eV": -6.4, "upper_mark_eV": -0.7}, "O 2p": {"electrons_per_atom": 5.0, "centre_eV": -2.79, "lower_mark_eV": -5.7, "upper_mark_eV": -1.0}}, "states_at_the_fermi_level_per_eV_per_atom": 0.22, "mean_states_per_eV_per_atom_in_ranges_from_the_fermi_level": {"−1.5 to 0 eV": 0.57, "−0.3 to 0 eV": 0.21, "0 to 0.3 eV": 0.34, "0 to 1.5 eV": 0.18}, "shares_at_the_fermi_level_percent": {"Rh 4d": 47, "O 2p": 46, "Ba 5d": 4, "Sr 4d": 1, "the rest": 3}, "states_at_the_fermi_level_per_eV_per_atom_of_its_element": {"Ba 5d": 0.041, "Sr 4d": 0.03, "Rh 4d": 0.78, "O 2p": 0.17}}, "structure": {"cell": {"a": 5.856, "c": 7.378}, "sites": [["Ba", "1a", 0, 0, 0], ["Ba", "2d", "1/3", "2/3", 0.3162], ["Sr", "1b", 0, 0, 0.5], ["Rh", "2d", "1/3", "2/3", 0.8457], ["O", "3e", 0.5, 0, 0], ["O", "6i", 0.1813, 0.8187, 0.6968]], "relaxed_in": "r²SCAN", "starting_structure": "a calculated one from the Alexandria database"}, "ground_state": {"method": "r²SCAN", "program": "our DFT code", "energy_above_hull_meV_per_atom": 2, "magnetic_order": "ferromagnetic", "kind_of_order_is_decided_in_this_method": false}, "notes_on_the_results": {"notes": ["Within 1.5 eV of the Fermi level the density of states, per eV and atom and averaged over about 0.1 eV, is highest (1.12) at the lower end of that range. Unaveraged, it is under 0.002, as in a gap or a very light band, from about +0.63 to +1.53 eV.", "The remaining notes are on the crystal's structure and ground state.", "The magnetic order is undecided, since the lowest states are too close to rank with confidence.", "The Rh ions lie on a symmetry axis and, by a rough count from the net moment, may have their d level partly filled, and no run started from a Jahn–Teller distortion that alternates from ion to ion. So r²SCAN could have missed a gap that needs such a distortion, or an order of the orbitals or charges.", "The ground state leaves out spin–orbit coupling, which is strong on Rh, and can change or remove the moments, and with them the order and any gap."]}, "run_times": {"this_property": ["Our DFT code, r²SCAN single point with density of states, 2 runs (15 atoms, 245 k-points, 1,521-point k-mesh for the density of states, spin-polarised): 47 to 48 s each on 16 vCPUs (AMD EPYC).", "Of these, the runs added for the analysis of the shells (methods run: r²SCAN) used 13 vCPU-minutes.", "Of these, the runs added for the analysis of the Fermi level (methods run: r²SCAN) used 13 vCPU-minutes.", "A calculation may also rest on runs that weren't added for it."]}}